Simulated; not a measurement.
{"material": "ScRuSi", "structure_type": "space group Pnma", "space_group": "Pnma (62)", "method": "Plane-wave PAW DFT, on a perfect, fully ordered crystal. r²SCAN, PBEsol and RPBE each relaxed it at 0 K within its space group, and searched its primitive cell for a lower electronic or magnetic state. Each keeps its own lattice. The main method is r²SCAN, whose lattice and moments any further method takes, with no such search. Spin–orbit coupling is left out unless it's named. Each film or square line is a flawless single crystal at 295 K, with the bulk's bands, and with walls that are assumed to scatter every electron diffusely. Grain boundaries, liners, surface states and confinement are left out, so the narrowest widths only show that model's limit. It's solved in the relaxation-time approximation, in which each state takes the transport time of the nearest patch of the Fermi surface in the bulk's full Boltzmann solution for scattering by phonons. A mean is over 192 evenly spread orientations, as for long grains in series.", "lab_check": "This model passed its lab check on elemental metals' films. With diffuse faces the main method differed from 16 measured rises in resistivity of thin single-crystal films, of 6 elemental metals and nearly all from one laboratory, by 39% on average (12 too low), where our limit for passing is 50%, and gave about half of the one magnet's. It differed from 12 less certain values by a factor of 1.5 on average. An earlier study of this model missed a stricter limit on more films. Lines are unchecked. No compound has a firm check.", "conventional_cell_by_method": {"r²SCAN": {"a_A": 6.6492, "b_A": 4.1573, "c_A": 6.9241}, "PBEsol": {"a_A": 6.585, "b_A": 4.1374, "c_A": 6.902}, "RPBE": {"a_A": 6.7036, "b_A": 4.1831, "c_A": 7.0457}}, "primitive_cell_in_r²SCAN": {"vectors_A": [[6.6492, 0.0, 0.0], [0.0, 4.1573, 0.0], [0.0, 0.0, 6.9241]], "fractional_sites": [["Sc", 0.0081, 0.25, 0.1876], ["Sc", 0.4919, 0.75, 0.6876], ["Sc", 0.9919, 0.75, 0.8124], ["Sc", 0.5081, 0.25, 0.3124], ["Ru", 0.3435, 0.25, 0.9385], ["Ru", 0.1565, 0.75, 0.4385], ["Ru", 0.6565, 0.75, 0.0615], ["Ru", 0.8435, 0.25, 0.5615], ["Si", 0.2037, 0.25, 0.6109], ["Si", 0.2963, 0.75, 0.1109], ["Si", 0.7963, 0.75, 0.3891], ["Si", 0.7037, 0.25, 0.8891]]}, "largest_difference_from_a_fuller_solution_on_the_Cartesian_axes_at_5_to_20_nm_percent": {"r²SCAN": 1.0, "PBEsol": 0.7, "RPBE": 0.7, "r²SCAN with spin–orbit coupling": 0.9}, "widths_nm": [2, 3, 4, 5, 7, 10, 15, 20, 30, 50], "mean_resistivity_uohm_cm": {"r²SCAN": {"bulk": 81.9, "film": [123.0, 109.0, 102.0, 97.9, 93.0, 89.5, 86.8, 85.6, 84.3, 83.4], "line": [164.0, 136.0, 122.0, 113.0, 104.0, 96.9, 91.7, 89.1, 86.7, 84.7]}, "PBEsol": {"bulk": 75.4, "film": [115.0, 102.0, 94.8, 90.7, 86.0, 82.6, 80.1, 78.8, 77.6, 76.7], "line": [154.0, 127.0, 114.0, 106.0, 96.4, 89.7, 84.7, 82.3, 79.9, 78.0]}, "RPBE": {"bulk": 86.2, "film": [128.0, 114.0, 107.0, 102.0, 97.5, 93.9, 91.2, 89.9, 88.6, 87.7], "line": [169.0, 141.0, 126.0, 118.0, 108.0, 101.0, 96.1, 93.5, 91.0, 89.1]}, "r²SCAN with spin–orbit coupling": {"bulk": 87.5, "film": [131.0, 116.0, 109.0, 104.0, 99.0, 95.3, 92.6, 91.3, 90.0, 89.0], "line": [173.0, 143.0, 129.0, 120.0, 110.0, 103.0, 97.6, 95.0, 92.4, 90.4]}}, "least_and_most_of_the_orientations_tried_in_r²SCAN_uohm_cm": {"film": {"5 nm": [51.3, 165.0], "10 nm": [47.9, 148.0], "20 nm": [46.4, 140.0]}, "line": {"5 nm": [57.9, 187.0], "10 nm": [51.1, 158.0], "20 nm": [47.9, 145.0]}}, "by_top_face_in_r²SCAN_uohm_cm": {"(001), with the current along [010]": {"film": {"5 nm": 51.5, "10 nm": 48.1, "20 nm": 46.4}, "line": {"5 nm": 57.9, "10 nm": 51.1, "20 nm": 47.9}}, "(001), with the current at right angles to [010]": {"film": {"5 nm": 153.0, "10 nm": 142.0, "20 nm": 137.0}, "line": {"5 nm": 186.0, "10 nm": 158.0, "20 nm": 144.0}}, "(100), with the current along [010]": {"film": {"5 nm": 51.3, "10 nm": 47.9, "20 nm": 46.4}, "line": {"5 nm": 57.9, "10 nm": 51.1, "20 nm": 47.9}}, "(100), with the current at right angles to [010]": {"film": {"5 nm": 76.4, "10 nm": 72.4, "20 nm": 70.5}, "line": {"5 nm": 89.1, "10 nm": 78.5, "20 nm": 73.5}}, "(010), with the current along [100]": {"film": {"5 nm": 165.0, "10 nm": 148.0, "20 nm": 140.0}, "line": {"5 nm": 186.0, "10 nm": 158.0, "20 nm": 144.0}}, "(010), with the current at right angles to [100]": {"film": {"5 nm": 81.9, "10 nm": 75.0, "20 nm": 71.7}, "line": {"5 nm": 89.1, "10 nm": 78.5, "20 nm": 73.5}}, "(110), with the current along [001]": {"film": {"5 nm": 80.5, "10 nm": 74.3, "20 nm": 71.4}, "line": {"5 nm": 89.2, "10 nm": 78.6, "20 nm": 73.5}}, "(110), with the current at right angles to [001]": {"film": {"5 nm": 133.0, "10 nm": 119.0, "20 nm": 113.0}, "line": {"5 nm": 149.0, "10 nm": 127.0, "20 nm": 117.0}}, "(101), with the current along [010]": {"film": {"5 nm": 51.6, "10 nm": 48.1, "20 nm": 46.4}, "line": {"5 nm": 58.1, "10 nm": 51.2, "20 nm": 48.0}}, "(101), with the current at right angles to [010]": {"film": {"5 nm": 118.0, "10 nm": 108.0, "20 nm": 104.0}, "line": {"5 nm": 141.0, "10 nm": 119.0, "20 nm": 109.0}}, "(011), with the current along [100]": {"film": {"5 nm": 163.0, "10 nm": 147.0, "20 nm": 139.0}, "line": {"5 nm": 187.0, "10 nm": 158.0, "20 nm": 145.0}}, "(011), with the current at right angles to [100]": {"film": {"5 nm": 76.7, "10 nm": 69.1, "20 nm": 65.6}, "line": {"5 nm": 83.8, "10 nm": 72.6, "20 nm": 67.3}}, "(111), with the current along [1-10]": {"film": {"5 nm": 132.0, "10 nm": 119.0, "20 nm": 113.0}, "line": {"5 nm": 150.0, "10 nm": 128.0, "20 nm": 117.0}}, "(111), with the current at right angles to [1-10]": {"film": {"5 nm": 83.4, "10 nm": 75.7, "20 nm": 72.1}, "line": {"5 nm": 92.8, "10 nm": 80.3, "20 nm": 74.4}}}, "mean_resistivity_of_a_10_nm_line": {"range_across_methods_as_percent_of_their_mean": 14.0, "over_copper's_in_the_same_functional": {"r²SCAN": 11.9, "PBEsol": 11.2, "RPBE": 11.7, "r²SCAN with spin–orbit coupling": 12.7}}, "mean_resistivity_of_a_5_nm_line": {"range_across_methods_as_percent_of_their_mean": 13.0, "over_copper's_in_the_same_functional": {"r²SCAN": 7.81, "PBEsol": 7.35, "RPBE": 7.65, "r²SCAN with spin–orbit coupling": 8.28}}, "run_times": ["r²SCAN relaxation of the crystal, with a search for lower electronic states, in the DFT code (12 atoms): 309 s on 32 vCPUs (Intel Xeon).", "PBEsol relaxation of the crystal, with a search for lower electronic states, in the DFT code (12 atoms): 193 s on 32 vCPUs (Intel Xeon).", "RPBE relaxation of the crystal, with a search for lower electronic states, in the DFT code (12 atoms): 133 s on 32 vCPUs (AMD EPYC 9755).", "r²SCAN phonons and phonon-limited resistivity, in the DFT code (12 atoms): 138 s on one H100.", "PBEsol phonons and phonon-limited resistivity, in the DFT code (12 atoms): 110 s on one H100.", "RPBE phonons and phonon-limited resistivity, in the DFT code (12 atoms): 135 s on one H100.", "r²SCAN with spin–orbit coupling phonons and phonon-limited resistivity, in the DFT code (12 atoms): 567 s on one H100."]}